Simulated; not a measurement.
{"formula": "V(CO3)2", "space_group": "C2/c", "property": "magnetic ordering temperature, exchange couplings and magnons", "method": {"name": "r²SCAN+U (U = 1 eV on V) fit to collinear orders' energies, with a classical Monte Carlo", "program": "The DFT code and UppASD 6.0.2", "known_error": "On oxides and fluorides with a U it was mostly too low, and came within a quarter of the measured ordering temperature for 7 of 9 in our first test but only 1 of 11 in a second, where it gave 0.1 to 2 times the measured one, and it was far too high for a ferromagnetic iodide."}, "notes": ["These values belong to the calculated collinear order, which may well not be the real one, and another order would have others.", "The couplings are from the energies of collinear orders, with the relaxed crystal held. 16 runs were made, in cells of up to 36 atoms. The k-meshes have 40 to 100 points.", "The model leaves out anisotropy, which can hold a collinear order against a small gain.", "The Curie–Weiss temperature is much rougher than an ordering temperature, and can have the wrong sign where couplings compete.", "A coupling's neighbours are the number of such pairs that an atom of its first site has, on average.", "With the same couplings, quantum spins S would have mean-field and Curie–Weiss temperatures (S + 1)/S times as large as these classical ones.", "With a U the couplings and magnons may still be too strong. Classical spins order too low, which can hide that in the temperature.", "The remaining notes are on the crystal's structure and ground state.", "r²SCAN+U can choose the wrong magnetic order, or give one to a crystal that really has none.", "A U can give moments to a compound with one d electron that really has none, as it does the metal SrVO₃, and VO₂, whose ions really pair."], "caution": "The crystal's structure or ground state is in some doubt; see the notes after the results.", "values": {"curie_temperature_K": null, "mean_field_temperature_K": null, "curie_weiss_temperature_K": 20, "model_keeps_the_order": false, "magnon_bandwidth_meV": null, "mean_spins_with_what_they_induce_μB": {"V": 1.0}, "chief_couplings": [{"pair": "V–V", "distance_Å": 4.47, "neighbours": 2, "J_meV": 1.9}, {"pair": "V–V", "distance_Å": 4.58, "neighbours": 2, "J_meV": 1.8}, {"pair": "V–V", "distance_Å": 6.04, "neighbours": 4, "J_meV": -0.55}, {"pair": "V–V", "distance_Å": 6.69, "neighbours": 2, "J_meV": 0.02}, {"pair": "V–V", "distance_Å": 7.91, "neighbours": 4, "J_meV": -0.01}]}, "structure": {"cell": {"a": 8.072, "b": 8.996, "c": 6.406, "beta": 106.87}, "sites": [["V", "4e", 0, 0.1736, 0.25], ["C", "8f", 0.2072, 0.1019, 0.7], ["O", "8f", 0.0865, 0.1709, 0.5496], ["O", "8f", 0.1521, 0.3343, 0.2096], ["O", "8f", 0.1811, 0.0288, 0.2562]], "relaxed_in": "r²SCAN+U (U = 1 eV on V)", "starting_structure": "a calculated one from the Alexandria database"}, "ground_state": {"method": "r²SCAN+U", "program": "dft", "energy_above_hull_meV_per_atom": 77, "magnetic_order": "ferromagnetic", "kind_of_order_is_decided_in_this_method": false}, "notes_on_the_results": {"notes": ["They are fitted to E = −Σ J e·e over pairs of unit vectors, so a positive J favours parallel spins. There are 7 couplings, out to 7.9 Å, which take in those of longer bonds. Of the couplings, 2 are too small to tell from none, and taken as none. The fit misses the energies by 0.01 meV per spin, where those energies span 7.4 meV per spin.", "All of one atom's couplings add up to: V +5.21 meV.", "Cooled in UppASD, the model ends in a spiral with a period of about 21 Å, 0.05 meV per spin below this order. That gain is 1.9% of the cooled state's energy. In that state the V–V pairs at 4.58 Å that are parallel in this order have a mean cosine of +0.81, and the V–V pairs at 6.04 Å that are parallel in this order have a mean cosine of +0.42.", "In a classical Monte Carlo (UppASD) the cooled state orders at 6.0 K, against 21 K in mean field. Since that state isn't the collinear order that was calculated, neither of its temperatures is given as a value.", "The remaining notes are on the crystal's structure and ground state.", "Another structure of this formula, one from the Materials Project in space group P2_1/c, lies 23 meV per atom below the crystal.", "The magnetic order is undecided, since the lowest states are too close to rank with confidence.", "The gap depends on the order: in r²SCAN+U and on the same k-points, another state, with opposed spins and no net moment, has a gap that is 0.23 eV wider."]}, "run_times": {"this_property": ["r²SCAN+U single point, 16 runs (spin-polarised): from 10 s (18 atoms, 100 k-points) to 30 s (36 atoms, 48 k-points) on 16 vCPUs (AMD EPYC), summing to 4.8 min.", "UppASD, classical Heisenberg Monte Carlo temperature scan with the model's ground state (2 spins and 14 couplings per cell, supercells of some thousands of spins): 31 s on 16 vCPUs (AMD EPYC).", "Together these used 85 vCPU-minutes."]}}